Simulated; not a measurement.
{"formula": "La4PNSe2", "space_group": "P2/m", "property": "optical response and colour of a metal", "method": {"name": "r²SCAN+rVV10", "program": "dft", "known_error": "In our tests on 21 metals, its reflectance near 633 nm missed the measured one by 4 percentage points in the median, but by 19 to 28 in copper, TiN and AuAl₂, and in an earlier test by 38 in VN."}, "notes": ["The spectrum is that of independent particles, without local fields or spin–orbit coupling. The free electrons' damping isn't calculated, but taken as 0.1 eV. The transitions between bands are smeared by 0.1 eV, and their lifetimes, which would smooth peaks and dips, are left out.", "A reflectance is a flat surface's at normal incidence, and the colour is that of its mirror reflection in daylight. They and ε are means over polarisations. The film is free-standing and has that mean ε, and the sunlight is AM1.5G. The sphere is far smaller than the wavelength, and a value for a range is a mean over photon energy. The dip is the lowest clear local minimum from 390 to 750 nm, and its place is only rough.", "r²SCAN+rVV10 misplaces the f levels of La, so the transitions from or to them are unreliable.", "The lowest plasmon is taken as the first energy at which ε₁ rises through zero with an ε₂ under 2, or under 5 if that zero is sharp. The strongest peak of energy loss can lie far higher."], "values": {"unscreened_plasma_energy_of_free_electrons_eV": 3.08, "least_unscreened_plasma_energy_over_polarisations_eV": 2.66, "polarisation_of_plasmon_and_onset": "in the direction in which the crystal conducts best", "lowest_plasmon_eV": 1.61, "interband_onset_eV": null, "width_of_clear_window_above_plasmon_eV": 0.0, "reflectance_percent": {"450 nm": 26, "550 nm": 19, "633 nm": 10, "650 nm": 9}, "permittivity_at_633_nm": {"ε1": 3.3, "ε2": 1.2}, "dip_in_reflectance": {"wavelength_nm": 670, "reflectance_percent": 9}, "interband_ε2": {"0.5 eV": 32, "0.75 eV": 14, "1 eV": 9.1, "1.25 eV": 5.8, "1.5 eV": 3.0, "2 eV": 1.1, "3 eV": 4.2, "5 eV": 7.2}, "colour_CIELAB": {"L*": 50, "a*": -10, "b*": -13, "C*": 16}, "sunlight_absorbed_by_an_opaque_piece_percent": 64, "daylight_through_a_10_nm_film_percent": 78, "width_of_hyperbolic_range_eV": 0.0, "absorption_of_a_small_sphere_in_water_um2_per_um3": {"400 to 700 nm": 7.8, "700 to 1350 nm": 21}, "mean_interband_ε2_from_800_to_2500_nm": 11}, "structure": {"cell": {"a": 7.119, "b": 4.102, "c": 7.36, "beta": 108.72}, "sites": [["La", "2m", 0.2798, 0, 0.7885], ["La", "2n", 0.2598, 0.5, 0.2219], ["P", "1a", 0, 0, 0], ["N", "1e", 0.5, 0.5, 0], ["Se", "1f", 0, 0.5, 0.5], ["Se", "1g", 0.5, 0, 0.5]], "relaxed_in": "r²SCAN+rVV10", "starting_structure": "a calculated one from the Alexandria database"}, "ground_state": {"method": "r²SCAN+rVV10", "program": "dft", "energy_above_hull_meV_per_atom": 67, "magnetic_order": "none"}, "notes_on_the_results": {"notes": ["The free electrons' plasma energy is 3.08 eV (3.4 nearly perpendicular to the bc plane, 3.1 along b and 2.7 at 9° from c). The plasmon is given for light polarised in the direction in which the crystal conducts best. With the transitions between bands, the lowest plasmon lies at 1.61 eV, where that polarisation's ε₁ rises through zero and ε₂, with the free electrons' part, is 1.6.", "Up to 8 eV, the mean ε₂ of the transitions between bands has local peaks of 9.4 at 4.6 eV and 8.8 at 6.4 eV. For light polarised in the direction in which the crystal conducts best, the ε₂ of the transitions between bands is already over 1 at 0.3 eV, the lowest energy that is looked at, so no onset is given. But it falls under 1 higher up. Counting only energies below 5 eV, it stays there longest from 1.82 eV, and that stretch ends at 2.15 eV. It is over 1 at the plasmon, so no clear window, in which it would stay under 1, opens there.", "At 633 nm, depending on the polarisation, the reflectance runs from 9 to 12%, a contrast of 3 points.", "Between 0.5 and 5 eV, a small sphere of it in water absorbs with its most prominent peak at 1.44 eV, where its cross-section for each volume is 40 μm² per μm³ and ε is −2.5 + 2.3i for the polarisation that absorbs most. The sphere's plasmon needs ε₁ near −3.5 and a small ε₂.", "From 6.59 eV to 6.89 eV, ε₁ is negative for one polarisation and positive for another, and that is the widest of several such stretches. But to count as hyperbolic it has to be larger in size than ε₂ in both, and no such range is 0.05 eV wide. Within that stretch it comes nearest at 6.65 eV, where ε is −0.27 + 8.7i at 19° from c and 0.29 + 8.2i at 38° from a."]}, "run_times": {"this_property": ["r²SCAN+rVV10 single point with independent-particle optics (8 atoms, 300 k-points, 150-point k-mesh for the optics, 149 bands, k·p interpolation between the k-points): 59 s on 16 vCPUs (AMD EPYC)."]}}